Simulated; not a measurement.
{"formula": "Na2PtH2F8", "space_group": "C2/m", "property": "effective masses", "method": {"name": "r²SCAN without spin–orbit coupling or phonons, as the bare bands' conductivity masses, averaged over each edge's carriers at 300 K", "program": "The DFT code and BoltzTraP2 26.3.1"}, "notes": ["A carrier's mass is the harmonic mean over directions.", "The distance to the next band is the least at one k-point, among the states within 0.1 eV of the edge.", "A density-of-states mass gives the effective density of states at 300 K, and can lie under the conductivity mass where a band isn't parabolic.", "Spin–orbit coupling on its heavy atoms can change the masses markedly.", "Values are capped at 50 mₑ. A heavier mass is only rough, and the interpolation's noise can make it far too light.", "Coordinates of k are in the reciprocal axes of the conventional cell.", "The remaining notes are on the crystal's structure and ground state.", "In our tests on compounds of Rh, Ir, Pd, Pt or Au with oxygen or a halogen, the gap in r²SCAN was typically 30 to 50% narrower than HSE06's, which may itself be too wide.", "With spin–orbit coupling a gap in r²SCAN is usually too narrow, so it needn't be nearer the real one than the gap without."], "caution": "Some of these results are doubtful; see the notes after them.", "values": {"electron_mass_mₑ": 7.5, "electron_masses_by_direction_mₑ": {"along b": 5.9, "at 5° from the normal to the ab plane": 7.3, "at 5° from a": 10}, "electron_density_of_states_mass_mₑ": 6.7, "effective_density_of_conduction_states_at_300_K_per_cm3": 4.4e+20, "conduction_bottom_at": "zone-boundary point k = (1, 0, −0.5)", "distance_to_the_next_conduction_band_eV": 0.21, "hole_mass_mₑ": "over 50", "hole_masses_by_direction_mₑ": {"along b": 29, "at 17° from the normal to the ab plane": 47, "at 17° from a": "over 50"}, "hole_density_of_states_mass_mₑ": 36, "effective_density_of_valence_states_at_300_K_per_cm3": 5.4e+21, "valence_top_at": "zone-boundary point k = (1, 0, −0.5)", "distance_to_the_next_valence_band_eV": 0.06}, "structure": {"cell": {"a": 7.362, "b": 8.111, "c": 5.448, "beta": 114.27}, "sites": [["Na", "4g", 0, 0.268, 0], ["Pt", "2c", 0, 0, 0.5], ["H", "4i", 0.3588, 0, 0.2852], ["F", "4i", 0.1429, 0, 0.2676], ["F", "4i", 0.4712, 0, 0.2399], ["F", "8j", 0.1649, 0.1704, 0.739]], "relaxed_in": "r²SCAN", "starting_structure": "a calculated one, made by putting other elements into a structure from the Materials Project or the Crystallography Open Database and relaxing it with the learned potential PET-OMat"}, "ground_state": {"method": "r²SCAN", "program": "dft", "energy_above_hull_meV_per_atom": 0, "magnetic_order": "none"}, "notes_on_the_results": {"notes": ["Holes, whose edge lies at the zone-boundary point k = (1, 0, −0.5): 28.9 mₑ along b, 47.4 at 17° from the normal to the ab plane and 340 at 17° from a, with a harmonic mean of 51. Their density-of-states mass, with all bands and valleys, is 35.8 mₑ. At the edge's own wavevector, the next band lies 0.21 eV lower. Among the states within 0.1 eV of the edge, that vertical distance falls to about 0.06 eV."], "on_the_method": {"known_error": "We have no test on bands as narrow as its electrons' and holes', whose masses depend strongly on the functional, and whose real carriers often hop as small polarons."}}, "run_times": {"this_property": ["r²SCAN single point with band energies, 4 runs (13 atoms, 60 k-points): from 6 s (bands at 109 k-points) to 11 s (bands at 320 k-points) on 16 vCPUs (Intel Xeon), summing to 33 s.", "r²SCAN single point with band energies (13 atoms, 60 k-points, bands at 1 k-point): 9 s on 4 vCPUs (Intel Xeon).", "BoltzTraP2, band interpolation and Boltzmann transport (13 atoms, 5 bands, 321 irreducible k-points): 6 s on 4 vCPUs (AMD EPYC).", "Together these used 9.8 vCPU-minutes."]}}